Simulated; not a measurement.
{"formula": "Cu3GaAl2Se6", "space_group": "C2", "property": "band gap under pressure", "method": {"name": "r²SCAN, from cells of slightly less and more volume with the shape and atoms relaxed, at 0 K", "program": "dft", "known_error": "In our tests of r²SCAN on nine mostly stiff crystals without moments, the gap's dE/d ln V was on average 1.0 eV from the measured one and its dE/dP 7 meV per GPa, though a soft crystal's error per GPa can be many times that."}, "notes": ["The remaining notes are on the crystal's structure and ground state.", "r²SCAN puts Cu's and Ag's filled d levels too high, so such a compound's gap is typically 0.6 to 1.1 eV too narrow, and can close."], "structure": {"cell": {"a": 7.919, "b": 11.061, "c": 12.521, "beta": 108.43}, "sites": [["Cu", "2a", 0, 0, 0], ["Cu", "2b", 0, 0.2517, 0.5], ["Cu", "4c", 0.1665, 0.5008, 0.3336], ["Cu", "4c", 0.1666, 0.75, 0.8328], ["Ga", "4c", 0.1668, 0.2505, 0.8337], ["Al", "2a", 0, 0.5005, 0], ["Al", "2b", 0, 0.7507, 0.5], ["Al", "4c", 0.1669, 1.0006, 0.3334], ["Se", "4c", 0.0822, 0.6245, 0.1665], ["Se", "4c", 0.0814, 0.8758, 0.6656], ["Se", "4c", 0.0834, 0.3765, 0.6662], ["Se", "4c", 0.0845, 0.1244, 0.1669], ["Se", "4c", 0.25, 0.3762, 0.0013], ["Se", "4c", 0.2495, 0.626, 0.5011]], "relaxed_in": "r²SCAN", "starting_structure": "a guess, made by putting other elements into another crystal's structure, and relaxing or resizing it with learned potentials"}, "values": {"gap_slope_with_pressure_meV_per_GPa": 69.9, "gap_slope_with_log_volume_eV": -4.99, "least_direct_gap_slope_with_log_volume_eV": -4.99, "hydrostatic_bulk_modulus_GPa": 71.3}, "ground_state": {"method": "r²SCAN", "program": "dft", "energy_above_hull_meV_per_atom": 1, "band_gap_eV": 1.12, "magnetic_order": "none"}, "notes_on_the_results": {"notes": ["With 2% less and more volume (steps of 0.02 in ln V), and the shape and atoms relaxed, the pressure changes by +1.49 and −1.36 GPa, which is a bulk modulus of 71.3 GPa. Each 1% of volume changes a by 0.35%, b by 0.31% and c by 0.35%, and the angles too.", "The r²SCAN gap changes by +101 meV when squeezed and by −99 meV when stretched, so dE/d ln V is −4.99 eV and dE/dP is 69.9 meV per GPa.", "The gap stays direct, so the least direct gap has nearly the same slope."]}, "run_times": {"this_property": ["r²SCAN relaxation in a fixed cell, 7 runs (24 atoms, 75 k-points): from 49 s (1 step) to 2.2 min (4 steps) on 16 vCPUs (Intel Xeon), summing to 9.0 min.", "r²SCAN single point with band energies, 3 runs (24 atoms, bands at 50 k-points): from 42 s (24 k-points) to 66 s (18 k-points) on 16 vCPUs (Intel Xeon), summing to 2.5 min.", "Together these used 3.1 vCPU-hours."]}}